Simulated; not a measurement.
{"formula": "PtS2", "space_group": "P-3m1", "property": "Seebeck coefficient against doping and temperature", "of": {"carriers": "electrons"}, "method": {"name": "Boltzmann equation at a constant relaxation time, on r²SCAN's bands with spin–orbit coupling and without rVV10", "program": "The DFT code and BoltzTraP2 26.3.1", "known_error": "In our tests on 18 doped crystals with gaps under 1 eV in r²SCAN, it missed 76 measured coefficients by 24 μV/K in the median, and nine in ten by under 100."}, "notes": ["BoltzTraP2 interpolated the bands from 507 k-points that symmetry leaves distinct, and misses further points near the edges by about 1 meV.", "Each mass is that of one parabolic band with as many electrons and the same conductivity or Seebeck coefficient. Those are of the electrons alone, and count the undoped crystal's own among them.", "The values without an axis are for grains of all orientations side by side.", "While one sign of carrier conducts, the coefficient depends on how the relaxation time changes with energy, and not on its length. The second set of values has scattering in proportion to the density of states, which in doped crystals missed measurements by more, nearly always falling short, and sometimes had the wrong sign.", "Doping only moves the Fermi level in the static crystal's bands, which is crude at 10²¹ per cm³. Phonon drag and polarons are left out, and whether the crystal can be so doped or so heated isn't calculated."], "caution": "Some of these results are doubtful; see the notes after them.", "structure": {"cell": {"a": 3.552, "c": 5.127}, "sites": [["Pt", "1a", 0, 0, 0], ["S", "2d", "1/3", "2/3", 0.2391]], "relaxed_in": "r²SCAN+rVV10", "starting_structure": "a measured one from the Crystallography Open Database"}, "values": {"net_doping_per_cm3": [1e+18, 1e+19, 1e+20, 1e+21], "seebeck_coefficient_microvolt_per_K": {"300 K": [-546, -351, -184, -101], "600 K": [-698, -507, -318, -162], "900 K": [-283, -531, -383, -201]}, "seebeck_coefficient_with_scattering_by_density_of_states_microvolt_per_K": {"300 K": [-460, -265, -89, -28], "600 K": [-575, -381, -193, -76], "900 K": [-274, -431, -274, -124]}, "seebeck_coefficient_by_axis_microvolt_per_K": {"a": {"300 K": [-546, -351, -184, -102], "600 K": [-699, -508, -319, -162], "900 K": [-265, -529, -383, -201]}, "c": {"300 K": [-546, -351, -184, -99], "600 K": [-697, -505, -316, -160], "900 K": [-326, -535, -381, -200]}}, "conductivity_over_relaxation_time_1e18_per_ohm_m_s": {"300 K": [0.072, 0.72, 6.7, 53], "600 K": [0.059, 0.58, 5.7, 50], "900 K": [0.21, 0.55, 5.0, 47]}, "conductivity_over_relaxation_time_by_axis_1e18_per_ohm_m_s": {"a": {"300 K": [0.074, 0.73, 6.9, 54], "600 K": [0.06, 0.59, 5.8, 52], "900 K": [0.22, 0.57, 5.2, 48]}, "c": {"300 K": [0.069, 0.69, 6.4, 51], "600 K": [0.056, 0.55, 5.4, 48], "900 K": [0.19, 0.52, 4.8, 44]}}, "undoped_seebeck_coefficient_microvolt_per_K": {"600 K": -258, "900 K": -174}, "undoped_seebeck_coefficient_with_scattering_by_density_of_states_microvolt_per_K": {"600 K": -426, "900 K": -189}, "undoped_seebeck_coefficient_by_axis_microvolt_per_K": {"a": {"600 K": -253, "900 K": -152}, "c": {"600 K": -270, "900 K": -225}}, "undoped_conductivity_over_relaxation_time_1e18_per_ohm_m_s": {"600 K": 0.0068, "900 K": 0.2}, "undoped_conductivity_over_relaxation_time_by_axis_1e18_per_ohm_m_s": {"a": {"600 K": 0.0069, "900 K": 0.21}, "c": {"600 K": 0.0064, "900 K": 0.18}}, "undoped_carriers_of_each_sign_per_cm3": {"600 K": 7.4e+16, "900 K": 2.4e+18}, "fermi_level_above_the_conduction_band_bottom_eV": {"300 K": [-0.09, -0.03, 0.04, 0.16], "600 K": [-0.27, -0.15, -0.02, 0.13], "900 K": [-0.39, -0.29, -0.11, 0.09]}, "conductivity_mass_in_electron_masses": {"300 K": [0.39, 0.39, 0.42, 0.53], "600 K": [0.48, 0.49, 0.5, 0.56], "900 K": [0.56, 0.56, 0.56, 0.6]}, "seebeck_mass_in_electron_masses": {"300 K": [1.5, 1.5, 1.8, 3.6], "600 K": [2.6, 2.6, 2.7, 3.4], "900 K": [3.0, 3.0, 3.0, 3.2]}, "highest_power_factor_over_relaxation_time_1e10_W_per_m_K2_s": {"300 K": 54, "600 K": 130, "900 K": 190}, "doping_at_that_power_factor_per_cm3": {"300 K": 1e+21, "600 K": 1e+21, "900 K": 1e+21}, "seebeck_coefficient_at_that_power_factor_microvolt_per_K": {"300 K": -101, "600 K": -162, "900 K": -201}, "gap_of_these_bands_eV": 0.85}, "ground_state": {"method": "r²SCAN+rVV10", "program": "dft", "energy_above_hull_meV_per_atom": 0, "magnetic_order": "none"}, "notes_on_the_results": {"notes": ["The undoped crystal's own electrons and holes change the coefficient by 10 μV/K or more up to 10¹⁹ per cm³ at 900 K, and the second set's often at heavier doping and lower temperature too. Those values hang on the gap, and on giving electrons and holes the same relaxation time. r²SCAN usually makes a gap too narrow. HSE06 gives these bands a gap of 1.29 eV.", "The bands have a gap of 0.85 eV, against a gap of 0.80 eV without spin–orbit coupling.", "Within 0.3 eV of their bottom, the conduction bands have minima at a point near k = (0, 0.28, 0.31) (6 valleys), at K (2 valleys, 0.09 eV higher) and at K (2 valleys, 0.28 eV higher). Here k is in the reciprocal axes of the conventional cell. Valleys with a barrier of under 15 meV between them count as one.", "The undoped values hang on the gap, and the coefficient above all on the assumption that electrons and holes have the same relaxation time. At 600 K they hold only for a perfect crystal, since a real one's defects can outnumber so few carriers. At 300 K the gap is too wide for the sums to give them.", "The highest power factor is sought among the dopings of 10¹⁷ to 10²¹ per cm³ that give the coefficient the carriers' own sign, and leave the Fermi level within 0.5 eV of the gap. At 300, 600 and 900 K it is still rising at one of those limits.", "The remaining notes are on the crystal's structure and ground state.", "At its size, the gap in r²SCAN+rVV10 is typically 20 to 40% too narrow, by our tests, and can be under half the real one."]}, "run_times": {"this_property": ["r²SCAN single point, 2 runs (3 atoms): 2 s (240 k-points) and 7 s (864 k-points) on 4 vCPUs (Intel Xeon).", "r²SCAN single point with band energies, 3 runs (3 atoms, 450 k-points): from 4 s (bands at 47 k-points) to 11 s (bands at 232 k-points) on 4 vCPUs (Intel Xeon), summing to 21 s.", "r²SCAN+SOC single point with band energies, 2 runs (3 atoms, 384 k-points): 15 s (bands at 157 k-points) and 19 s (bands at 98 k-points) on 4 vCPUs.", "r²SCAN+SOC single point with band energies (3 atoms, 384 k-points, bands at 292 k-points): 13 s on 16 vCPUs (Intel Xeon).", "BoltzTraP2, band interpolation and Boltzmann transport (3 atoms, 4 bands, 507 irreducible k-points): 13 s on 4 vCPUs (AMD EPYC).", "BoltzTraP2, band interpolation and search for valleys (3 atoms, 4 bands, 507 irreducible k-points): 10 s on 4 vCPUs (AMD EPYC).", "Together these used 9.3 vCPU-minutes."]}}